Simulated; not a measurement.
{"formula": "CuSO4", "space_group": "Pnma", "property": "the electronic and static permittivities, Born charges and optical vibrations at Γ", "method": {"name": "the dielectric response, starting from the crystal as relaxed in PBEsol", "program": "our DFT code", "run_in": "PBEsol", "as_run": ["Our DFT code calculated the response to a field and the vibrations at Γ by perturbation theory in PBEsol, for the relaxed crystal, in its magnetic order."], "by_quantity": ["birefringence: PBEsol, of the electrons alone, at long wavelengths; in size", "refractive index: PBEsol, of the electrons alone, at long wavelengths"], "in_general": "Perturbation theory gives the electronic permittivity and, except in most magnets, the Born charges. Where it can't take the ground state's functional, another stands in. Harmonic vibrations give the ions' part. Against measurements, r²SCAN's electronic permittivity was typically 5% off (HSE06's 2%), at worst 31% high or 66% low, and the top frequency 3%. Across 120 crystals, r²SCAN's static permittivity was typically 4% off below 20, and 21% above. Our DFT code gives the electrons' response and force constants. A repeat uses VASP. Our own scripts take slopes where runs give only forces or Berry phases, impose symmetry and sum rules, find the modes, and apply Gonze and Lee's formulas.", "caveats": ["In our tests r²SCAN's ε∞ was 7% above measurement in GaAs, but 29% in Cu₂O, whose band edge has d states."]}, "notes": ["Our DFT code calculated the response to a field and the vibrations at Γ by perturbation theory in PBEsol, for the relaxed crystal, in its magnetic order."], "caution": "Some of these results are doubtful; see the notes after them.", "structure": {"cell": {"a": 8.351, "b": 6.659, "c": 4.923}, "sites": [["Cu", "4a", 0, 0, 0], ["S", "4c", 0.1841, 0.25, 0.4436], ["O", "4c", 0.13, 0.25, 0.7252], ["O", "4c", 0.3694, 0.25, 0.4308], ["O", "8d", 0.1351, 0.0635, 0.3021]], "relaxed_in": "PBEsol", "starting_structure": "a measured one from the Crystallography Open Database"}, "values": {"electronic_permittivity": 8.36, "static_permittivity": 12.8, "refractive_index": 2.892, "birefringence": 0.346, "lowest_optical_vibration_at_Γ_in_cm⁻¹": 63, "highest_vibration_at_Γ_without_the_longitudinal_shift_in_cm⁻¹": 1170, "highest_vibration_at_Γ_with_the_longitudinal_shift_in_cm⁻¹": 1190}, "notes_on_the_results": {"notes": ["Electronic permittivity ε∞, with the ions held: 7.51 along a, 9.53 along b and 8.05 along c, with a mean of 8.36. Well below the gap and above the vibrations, the mean gives a refractive index of 2.892, and the birefringence is 0.346. In PBEsol, whose gaps are usually too narrow, the least direct gap is only 0.51 eV, so the index and the figures that follow from it may be too large. In our tests r²SCAN's ε∞ was 7% above measurement in GaAs, but 29% in Cu₂O, whose band edge has d states.", "Born charges in e, as means over directions: Cu +2.16 (principal values +1.85, +2.13 and +2.51), S +4.08 (principal values +3.42, +3.73 and +5.09), O1 −1.49 (principal values −2.34, −1.18 and −0.96), O2 −1.66 (principal values −3.10, −1.21 and −0.68), O3 −1.55 (principal values −3.09, −0.87 and −0.68).", "Static permittivity, with the ions free and the cell held: 12.6 along a, 14.0 along b and 11.9 along c, with a mean of 12.8. Of the 4.43 that the ions add to the mean, 0.56 comes from the vibration at 71 cm⁻¹ (kinetic energy 89% Cu), 0.54 from that at 141 cm⁻¹ (72% Cu and 26% O) and 0.54 from that at 129 cm⁻¹ (57% Cu and 36% O). The polar vibrations' mean frequency, weighted by what each adds and taken over inverse squares, is 136 cm⁻¹.", "Optical vibrations at Γ, without the longitudinal shift, run from 63 to 1170 cm⁻¹, and number 69. The lowest one's kinetic energy is 94% Cu, and the highest one's 56% O and 44% S. With the field that a long polar wave brings, the highest frequency in any direction is 1190 cm⁻¹."], "on_the_method": {"caveats": ["In PBEsol, whose gaps are usually too narrow, the least direct gap is only 0.51 eV, so the index and the figures that follow from it may be too large."]}}, "run_times": {"this_calculation": ["Our DFT code, PBEsol DFPT Γ-point phonons, permittivity and Born charges with their ground state (24 atoms, 144 k-points, 576-point k-mesh for the field's response in a reduced basis, spin-polarised): 80 min on 16 vCPUs (Intel Xeon)."]}}